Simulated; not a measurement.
{"step": "AlI3* → AlI2* + I*", "covered_by": "Cl*, 12 in the cell, or 8.6 a nm²", "face": "Al₃Ta(110)", "about": "Part of a network of reactions for the thermal atomic layer deposition of Al3Ta on itself. The slab was cut from the crystal at rev-vdW-DF2's lattice (a = 3.846, c = 8.550 Å), and is 8.1 Å thick, with its lowest 57% of atoms held and Al outermost. In rev-vdW-DF2 it had the lowest surface energy of 23 endings of 9 low-index faces that aren't polar, each in its smallest cell, at chemical potentials midway between those of the film's equilibria with its two neighbouring solids. In rev-vdW-DF2's tests of this slab with Cl, CO and an adatom, a finer k-mesh than the energies' moved an energy of adsorption by up to 0.01 eV (0.7%), a wider cell (where the site was the same) by 0.01 eV (0.6%), and more held layers by 0.04 eV (2.3%), where the percentages are of those energies' mean size.", "method": "Plane-wave PAW DFT in our DFT code. rev-vdW-DF2 made the structures and vibrations, from starts that learned potentials proposed, and r²SCAN+rVV10, optB88-vdW and RPBE are single points on those structures. optB88-vdW is close kin to rev-vdW-DF2, so their agreement shows little. RPBE has no dispersion, so it binds large fragments too weakly, to the slab and to each other. A star marks what is adsorbed. Energies are electronic, with no zero-point energy unless they say so. PET-MAD ran with D3 dispersion. The slab is Al66Ta18, with its lowest 48 atoms held, in a cell of 1.40 nm² by 27.5 Å, with a dipole correction. Its k-mesh is 2×2 shifted for structures and 3×3 for energies, which are extrapolated from a Gaussian smearing of 0.2 eV. Each energy had a search for lower electronic states. rev-vdW-DF2's also tested for a magnet, and the other methods have spin only where it found one. In a bond or a structure the slab's atoms are marked (s) and the layer's (l), and z is from the slab's highest atom under the layer alone. Atoms count as bonded within 1.22 times the sum of their covalent radii plus 0.1 Å, and hollows of different stacking aren't told apart. Wavenumbers are with the slab held still, so by the reduced mass the stretch of a bond to one of its atoms is too low, by up to about half where that atom is much the lighter. The layer is held still too, so the stretch of a heavy atom's bond to one of its light atoms can be several times too low. The layer's copies are spectators, and whatever the equation names is added to them. Every structure has that same count, which stay whole on the slab but are arranged anew, and its energy is taken against the layer alone, as its own search arranged it, which needn't be the lowest way. What is added can squeeze the spectators into the rest of a small cell, which can cost more than on a wide face at this coverage. Only a metal atom that is added, bare or in a complex, may bond to spectators, and not if one of its ligands is their like. Any other bond to one counts as another species, and so as another step. Whether such a layer would form, or last at a process's temperature, isn't tested here. Each reactant and product is at its lowest found, in a cell of its own with the whole layer. But AlI3* was sought by landing the free molecule, so a lower form may lie behind a barrier. A path may pass through such a form, and the values still count from the given one.", "the_layer_alone_in_rev-vdW-DF2": {"copies_by_their_bonds": {"Cl to 2 Al": 7, "Cl to 2 Al and 1 Ta": 3, "Cl to 1 Al": 2}, "it_rebuilds_the_face": "It moves atoms of the slab by up to about 1.6 Å."}, "search": "The learned potential PET-MAD began 18 scans and 40 guesses with the bonds half made, tried tops in 64 further arrangements of the spectators, and refined the lowest. DFT tried 3 of its lowest paths, and a lower one may exist. Moves between sites, of the spectators too, are taken to be faster than the step.", "known_errors": ["Against 15 barriers of small molecules on Ru, Rh, Ir and NiAl, derived from measurements (three are those of functionals that match molecular beams, one of them RPBE), the mean absolute error was 0.41 eV (46% of the mean size) in rev-vdW-DF2, 0.50 (55%) in r²SCAN+rVV10, 0.35 (39%) in optB88-vdW and 0.16 (18%) in RPBE. On average rev-vdW-DF2 put the 7 from the gas 0.56 eV (77%) too low, the 5 splittings on the surface 0.29 eV (31%) too low and the 3 recombinations 0.28 eV (22%) too high. In rev-vdW-DF2, 29 differences between them of over 0.2 eV (0.87 on average) were 58% off, and 86% had the right sign. So rev-vdW-DF2 missed our pass mark (0.2 eV and 25%, with differences under 50% off and 85% right in sign). RPBE met it. Trends between faces are barely tested. No measured case had a halogen, a precursor or a large ligand, or was on Mo or a silicide.", "In all 26 whole reactions that were checked against tabulated enthalpies (of metal halides, carbonyls and RuO₄), all four methods put the way from the gaseous precursor to the film too far uphill, by a mean 1.6 to 1.9 eV a molecule (47% to 57% of the mean size). Their spread doesn't show this error, and how it's shared among the steps is unknown.", "That check is of clean faces. Among spectators only two values were checked, water's binding among O on Ru and CO's barrier to burning among O on Rh (with 0.44 of a layer, against the measured 0.5), and the mean absolute error was 0.18 eV (20% of the mean size) in rev-vdW-DF2, 0.33 (37%) in r²SCAN+rVV10, 0.18 (21%) in optB88-vdW and 0.27 (30%) in RPBE. These are too few for a pass.", "A lower arrangement may exist. A fragment that is no step's reactant has seldom had such a start.", "Of 161 random states and tops on covered faces, a search twice as long from another seed found one lower by over 0.1 eV for 29 (18%), by 1.12 eV at most, and only a higher one for 25. It found one for 1 of the 2 that had none.", "In 14 random cases with no spin in the narrower cells, VASP's r²SCAN+rVV10 gave the saddles' heights over their two ends within 0.008 eV of this program's on average (1.0% of their mean size), and 0.04 eV at worst."], "outcome": "The top is a saddle that was converged on DFT's forces, with a negative curvature along its mode. DFT relaxations from its two sides gave the structures before and after it. Those could stop at 0.05 eV/Å, so either may be a shelf and no true minimum.", "top_above_the_reactants_eV": {"covered": {"rev-vdW-DF2": 1.29, "r²SCAN+rVV10": 1.41, "optB88-vdW": 1.28, "RPBE": 1.38, "range": "0.13 eV, 10% of their mean size (0.13 eV without RPBE)"}, "clean": {"rev-vdW-DF2": 0.33, "r²SCAN+rVV10": 0.35, "optB88-vdW": 0.28, "RPBE": 0.24}}, "top_above_the_free_molecule_eV": {"covered": {"rev-vdW-DF2": 0.44, "r²SCAN+rVV10": 0.49, "optB88-vdW": 0.24, "RPBE": 1.56, "range": "1.32 eV, 193% of their mean size (0.25 eV without RPBE)", "signs": "agree"}, "clean": {"rev-vdW-DF2": -2.33, "r²SCAN+rVV10": -2.39, "optB88-vdW": -2.32, "RPBE": -1.33}}, "rise_of_the_top_from_the_clean_face_eV": {"rev-vdW-DF2": 2.77, "r²SCAN+rVV10": 2.88, "optB88-vdW": 2.56, "RPBE": 2.89, "range": "0.33 eV, 12% of their mean size (0.32 eV without RPBE)", "signs": "agree"}, "rates": {"about": "By transition-state theory, at kT/h over the highest in free energy of the top and the two sides, with no tunnelling, diffusion or count of equivalent paths. Where two fragments meet, a constant is per site, and is to be multiplied by both coverages. The adsorbate's atoms vibrate harmonically on a rigid slab, with imaginary modes and those under 50 cm⁻¹ raised to that, which understates the entropy of what is loosely bound. They leave out the layer's own vibrations and the entropy of its arrangements. The products apart have no energy here, so no rise to them is counted.", "°C": [200, 300, 400], "forward": {"rev-vdW-DF2_zero_point_change_to_the_top_eV": -0.01, "rev-vdW-DF2_prefactor_over_the_top_at_300_°C_per_s": "2.4e+12", "log10_rate_constant_per_s": {"rev-vdW-DF2": [-1.3, 1.1, 2.8], "r²SCAN+rVV10": [-2.6, 0.0, 1.9], "optB88-vdW": [-1.2, 1.2, 2.8], "RPBE": [-2.3, 0.3, 2.1], "range": [1.4, 1.2, 0.9], "range_without_RPBE": [1.4, 1.2, 0.9]}}, "from_the_gas": {"about": "Of an ideal gas that is trapped at every collision, and then either leaves or takes this step, on 15 sites a nm². It assumes a free way to where the path begins, which may be a ready hole in the layer, so the real chance may be orders of magnitude lower.", "collisions_per_site_and_s_at_10_Pa": [4000.0, 3600.0, 3400.0], "log10_chance_per_collision_if_the_way_in_is_free": {"rev-vdW-DF2": [-10.2, -9.2, -8.4], "r²SCAN+rVV10": [-10.7, -9.6, -8.8], "optB88-vdW": [-8.1, -7.4, -7.0], "RPBE": [-22.1, -19.0, -16.8], "range": [14.0, 11.6, 9.8], "range_without_RPBE": [2.6, 2.2, 1.8]}}}, "in_rev-vdW-DF2": {"apart": {"AlI3*": "it lies clear of the slab; Al to a spectator's Cl"}, "along_the_path": {"before": {"eV_against_the_top_on_the_structures_mesh": -1.25, "parting_Al1–I4_Å": 2.52, "bonded": "it lies clear of the slab; Al to a spectator's Cl"}, "top": {"eV_against_the_top_on_the_structures_mesh": 0.0, "parting_Al1–I4_Å": 3.77, "bonded": "it lies clear of the slab; Al to a spectator's Cl (×2)"}, "after": {"eV_against_the_top_on_the_structures_mesh": -0.02, "parting_Al1–I4_Å": 4.32, "bonded": "no bond to the slab; Al to a spectator's Cl (×2)"}}, "at_the_top": {"bonds_to_the_slab_Å": "none, and the nearest contact is 3.73 Å", "own_bonds_Å": {"Al1–I2": 2.48, "Al1–I3": 2.48}, "bader_charge_e": 0.48, "bader_charges_e": {"Al1": 2.18, "I2": -0.67, "I3": -0.66, "I4": -0.38}, "work_function_eV": {"the_layer_alone": 5.0, "with_it": 5.89}, "moment_of_the_cell_μB": 0.4, "wavenumbers_cm-1": "22i 16 26 35 39 43 45 62 119 190 333 415", "to_the_nearest_spectators_Å": ["Al1–Cl(l) 2.27", "Al1–Cl(l) 2.33", "I4–Cl(l) 3.73"], "structure_Å": "Al1 0.00 0.00 2.79; I2 1.40 -1.75 3.86; I3 -1.15 1.89 3.93; I4 -3.18 -1.92 3.46; Cl(l) -0.98 -0.96 0.98; Cl(l) 1.38 1.13 1.30; Cl(l) -1.11 -4.12 1.27"}}, "notes": ["AlI3* is bound differently on the clean face (Al to 4 Al and 1 Ta; I to 2 Al; I to 1 Al (×2)), so the two faces' values are of unlike states.", "The two faces' tops are bound in unlike ways, so their difference includes a change of path.", "In RPBE the reactant lies above the free molecule at this structure, so barriers and rates from that state mean little there."], "notes_on_the_results": {"doubts": ["AlI3*, with the layer, moves an atom of the slab by about 1.36 Å, so it doesn't simply lie on the face as that was cut.", "The top, with the layer, moves an atom of the slab by about 1.38 Å, so it doesn't simply lie on the face as that was cut.", "The top is taken against the reactant's rearranged layer too."]}, "run_times": ["a search for a fragment's layers with the learned potential PET-MAD (108 atoms): 2,797 s on 16 vCPUs (AMD EPYC).", "anneals by molecular dynamics, and relaxations with a learned potential, and not DFT (96 atoms): 98 s on one shared H100.", "relaxations with a learned potential, and not DFT (96 atoms): 2 s on one shared H100.", "rev-vdW-DF2 relaxation of a slab in our DFT code, 5 runs (96 atoms): 100 to 276 s each on 16 vCPUs (AMD EPYC, Intel Xeon).", "rev-vdW-DF2 single point on a slab in our DFT code, with a search for lower electronic states, 6 runs (96 to 100 atoms): 56 to 743 s each on 16 vCPUs (AMD EPYC, Intel Xeon).", "a search for a fragment's poses with the learned potential PET-MAD (88 atoms): 657 s on 16 vCPUs (AMD EPYC).", "a search for a step's saddles with the learned potential PET-MAD, 2 runs (88 to 100 atoms): 985 to 3,099 s each on 16 vCPUs (AMD EPYC, Intel Xeon).", "a search for a fragment's poses among spectators with the learned potential PET-MAD (100 atoms): 911 s on 16 vCPUs (Intel Xeon).", "rev-vdW-DF2 search for a saddle and its ends in our DFT code, with the learned potential PET-MAD choosing the steps (100 atoms): 3,731 s on 16 vCPUs (Intel Xeon).", "r²SCAN+rVV10 single point on a slab in our DFT code, with a search for lower electronic states, 3 runs (96 to 100 atoms): 174 to 439 s each on 16 vCPUs (AMD EPYC, Intel Xeon).", "optB88-vdW single point on a slab in our DFT code, with a search for lower electronic states, 3 runs (96 to 100 atoms): 95 to 220 s each on 16 vCPUs (AMD EPYC, Intel Xeon).", "RPBE single point on a slab in our DFT code, with a search for lower electronic states, 3 runs (96 to 100 atoms): 59 to 262 s each on 16 vCPUs (AMD EPYC, Intel Xeon).", "rev-vdW-DF2 force constants of an adsorbate by finite differences in our DFT code (100 atoms): 597 s on 16 vCPUs (Intel Xeon)."]}